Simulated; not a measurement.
{"material": "amorphous SiO₂/largely crystalline HfO₂ with an oxide layer of 50% Gd and 50% P", "family": "dipole layers between amorphous silica and largely crystalline hafnia", "design": {"dopant": "P", "codopant": "Gd", "share": 50}, "added_cations_1e14_per_cm2": {"Gd": 3.63, "P": 3.63}, "method": "Learned potentials made this structure. NEP89 quenched the two films, and PET-MAD relaxed them, and then, with every mass set to 25 u, melted the middle of the stack at 5000 K, held it at 3200 K for 4.5 ps, cooled it to 1400 K in 9 ps and then to 100 K, and relaxed it. r²SCAN in VASP at 420 eV (PAW, Γ point, dipole correction) then relaxed it for up to 12 steps, towards 0.12 eV/Å. Atoms tagged 0 stayed where the potentials put them, and those tagged 2 moved as one body. A threshold shift is the vacuum step of a blank, which is the same stack with a layer of HfO₂, less this stack's. The learned potential is poor for open 4f shells, so it melted Y in place of Gd, and only the DFT relaxation tells the two apart. There Gd is trivalent, with its 4f electrons held in the core, so their levels are left out of the gap. In trials with P alone, no chain of bonds joined the silica to the hafnia in 3 of 16 cells. The shift of such a cell is that of two separate faces with the oxide between them, and not of a bonded gate stack. Our DFT code has no PAW file of Eu, Gd or Yb with 4f in the core, so VASP calculated these cells. The undoped ones are our DFT code's.", "check_against_measurements": "This method missed its check: for six elements, differences between mean shifts were 0.32 V off, where 0.25 was allowed and predicting no change gives 0.44. That supports a large change's direction, and not its size. The other quantities are unchecked. Measured with Gd alone, in other stacks: about −0.35 V from a cap of unknown dose, though +0.11 V without the gate's silicon overlayer (Caraveo-Frescas et al., Applied Physics Letters, 2012). No measured shift was compared for P.", "limits": "There is no silicon channel, gate metal or fixed charge, and the layer was put at the interface by hand. The potentials have no explicit long-range electrostatics. PET-MAD's energies favour large dipoles more than r²SCAN's do, so it probably exaggerates differences between layers. The slab's free faces can set its gap. The melt's height is fixed by an assumed volume for each oxide, which the added thickness mostly repeats.", "note": "This is one small glass. Its step scatters from glass to glass by 0.6 to 1.2 V, depending on the layer, so only the mean of many is a prediction. A state's shares are of its weight inside VASP's PAW spheres, and another division would give other shares.", "zero_of_the_shifts": "The blank only adds HfO₂ to HfO₂, which should shift nothing, yet its vacuum step lies 0.26 ± 0.05 V from that of the stack with no layer, for an unknown cause. So the zero of these shifts is unsure by about that much, and those from the blank were mostly more negative than the measured ones.", "threshold_shift_of_all_cells_V": {"mean": -0.364, "standard_error": 0.089, "cells": 127, "mean_from_the_stack_with_no_layer": -0.092}, "r2SCAN": {"vacuum_step_hafnia_less_silica_eV": 0.229, "slab_gap_eV": 2.823, "highest_filled_state_shares": {"O": 0.94, "Si": 0.0, "Hf": 0.05, "Gd": 0.01, "P": 0.0}, "lowest_empty_state_shares": {"O": 0.62, "Si": 0.38, "Hf": 0.0, "Gd": 0.0, "P": 0.0}, "threshold_shift_V": -1.657, "largest_force_left_eV_per_angstrom": 0.5, "dopants": {"Gd": {"effective_coordination_number": 5.43, "oxygen_bond_angstrom": 2.299, "share_of_its_oxygens_on_Si": 0.21, "share_of_its_oxygens_on_Hf": 0.37}, "P": {"effective_coordination_number": 3.96, "oxygen_bond_angstrom": 1.539, "share_of_its_oxygens_on_Si": 0.12, "share_of_its_oxygens_on_Hf": 0.31}}, "Si_O_Si_bridges": 44, "oxygens_on_one_Si": 7, "O_O_bonds": 0}, "structure_from_the_learned_potentials": {"cell_angstrom": [10.5, 10.5, 30.0], "elements": "O Si Si Si O O O Si O O O Si Si O Si O Si Si Si O Si O O Si O O O Si Si O O O O O Si O O Si O O Si O O O O Si O O Si O O O O Si O Si O O O Si Si O O Si O O O O O O O O O O O O O O O Hf O O O Hf O O O Hf O O Hf O Hf O O O O Hf O O O Hf O O Hf O O Hf Hf Hf O O O Hf O Hf O O O O O Hf Hf Hf Hf O O O Hf Hf O O Hf O O O Hf Hf Hf O Hf O O O O O O O Gd P O Gd P O Gd Gd O O O P O O O P O O O O", "tags": "001111000001101110010001101001100011101001111100110101001111100011011110122121111112121212212111211222211221211221212212121221111222122211212221111111111111111111111111", "positions_angstrom": [[3.377, 3.662, 5.952], [4.443, 4.417, 6.936], [6.93, 6.304, 9.145], [0.177, 3.745, 16.612], [7.706, 6.85, 12.455], [1.929, 7.527, 11.841], [4.053, 10.207, 8.4], [3.452, 9.07, 7.397], [10.32, 10.194, 5.765], [0.429, 7.787, 7.048], [9.6, 4.135, 7.263], [1.057, 1.187, 11.457], [4.971, 0.185, 9.573], [0.727, 4.237, 5.308], [4.024, 1.904, 11.903], [2.404, 1.869, 11.997], [0.766, 8.458, 11.255], [1.226, 7.245, 8.397], [0.24, 4.218, 8.382], [10.036, 5.884, 13.16], [5.361, 7.169, 6.88], [0.87, 9.965, 8.22], [9.397, 2.346, 5.274], [8.231, 7.973, 11.417], [0.907, 1.383, 9.853], [4.699, 8.564, 6.493], [8.091, 1.857, 10.805], [9.644, 3.925, 5.676], [10.428, 0.563, 8.895], [1.078, 10.05, 11.615], [9.148, 10.353, 9.559], [4.219, 6.012, 6.813], [7.773, 5.666, 7.907], [6.551, 6.678, 5.888], [0.788, 5.622, 14.169], [4.559, 3.112, 10.925], [10.002, 3.72, 9.808], [0.819, 9.331, 6.72], [4.066, 9.129, 18.377], [2.749, 7.837, 8.235], [1.814, 3.294, 6.154], [7.947, 7.217, 9.998], [0.298, 4.382, 15.113], [2.421, 7.811, 17.005], [7.78, 5.256, 14.449], [2.903, 6.239, 12.173], [6.019, 4.172, 6.543], [0.948, 5.666, 8.493], [7.854, 0.297, 10.41], [6.518, 0.317, 9.376], [9.992, 1.498, 7.642], [9.761, 8.264, 11.791], [1.41, 1.772, 5.744], [4.492, 4.484, 10.024], [2.364, 9.515, 6.269], [7.235, 5.285, 6.398], [4.123, 6.818, 13.007], [2.015, 5.233, 13.121], [0.642, 7.953, 9.719], [9.256, 3.034, 11.146], [8.495, 5.515, 13.009], [4.112, 3.984, 8.46], [5.928, 7.349, 8.408], [10.37, 1.303, 6.06], [5.978, 5.211, 9.919], [10.327, 2.122, 12.006], [1.483, 3.366, 7.752], [7.533, 9.506, 11.371], [4.301, 0.531, 10.92], [8.488, 4.193, 11.998], [3.414, 5.472, 10.765], [8.346, 4.826, 5.281], [10.481, 4.778, 19.78], [3.481, 5.326, 22.908], [10.48, 0.075, 22.905], [7.118, 9.536, 19.042], [6.98, 7.854, 22.718], [6.958, 4.127, 18.987], [5.418, 3.257, 15.897], [3.557, 7.983, 20.568], [5.258, 6.665, 21.076], [1.721, 1.5, 21.104], [0.249, 2.083, 16.371], [10.481, 3.852, 24.294], [1.912, 9.235, 20.424], [8.729, 2.559, 24.665], [8.736, 1.479, 21.094], [1.73, 1.189, 23.188], [5.582, 0.875, 17.181], [5.23, 7.811, 24.673], [3.481, 3.851, 24.291], [5.179, 9.188, 20.639], [5.232, 1.188, 23.188], [1.671, 6.756, 20.991], [3.564, 6.486, 19.149], [8.81, 9.228, 20.87], [3.479, 2.6, 22.704], [8.756, 0.251, 19.427], [5.307, 1.405, 21.026], [1.734, 4.999, 24.725], [3.48, 0.073, 22.902], [8.73, 6.444, 23.205], [1.73, 2.558, 24.658], [7.061, 1.591, 19.131], [1.68, 5.547, 19.06], [8.731, 10.255, 24.722], [10.481, 5.328, 22.912], [7.031, 8.138, 20.57], [10.479, 9.108, 24.3], [1.564, 0.359, 19.275], [5.112, 3.972, 20.701], [5.23, 2.557, 24.66], [10.473, 2.604, 22.707], [8.648, 5.328, 19.153], [5.231, 4.998, 24.723], [10.481, 8.052, 20.456], [10.471, 7.855, 22.719], [8.728, 7.812, 24.68], [2.121, 3.934, 20.268], [6.979, 2.602, 22.705], [8.607, 3.97, 20.787], [8.73, 1.192, 23.19], [6.936, 2.855, 20.65], [5.233, 6.44, 23.201], [6.982, 3.851, 24.293], [8.819, 6.713, 20.898], [10.394, 9.558, 18.902], [3.894, 9.407, 15.818], [5.416, 0.238, 19.071], [3.48, 9.107, 24.297], [6.982, 5.327, 22.91], [1.732, 10.254, 24.719], [0.009, 3.005, 20.673], [5.229, 10.254, 24.72], [1.728, 7.812, 24.672], [8.732, 5.0, 24.726], [5.344, 5.443, 19.332], [3.538, 2.608, 20.626], [6.981, 9.106, 24.299], [4.319, 4.077, 18.048], [1.731, 6.441, 23.202], [6.981, 0.074, 22.905], [3.478, 7.852, 22.716], [6.964, 6.698, 19.138], [8.702, 7.057, 16.032], [4.694, 1.655, 13.292], [3.774, 5.183, 15.881], [7.105, 5.263, 16.832], [4.06, 7.119, 15.085], [7.443, 6.223, 15.71], [8.509, 1.83, 15.266], [7.264, 2.77, 17.064], [3.129, 9.154, 17.145], [1.136, 6.954, 14.991], [0.074, 8.134, 16.558], [4.402, 1.21, 15.443], [1.354, 4.452, 17.463], [2.078, 10.264, 17.329], [0.01, 1.655, 19.217], [4.107, 3.852, 16.518], [8.76, 0.895, 17.436], [3.088, 2.743, 16.237], [10.088, 10.218, 15.687], [9.538, 1.076, 16.1], [9.289, 3.998, 17.462], [3.465, 1.211, 19.178], [6.244, 7.091, 15.341], [0.049, 6.951, 18.659]]}, "structure_after_r2SCAN": {"cell_angstrom": [10.5, 10.5, 30.0], "elements": "O Si Si Si O O O Si O O O Si Si O Si O Si Si Si O Si O O Si O O O Si Si O O O O O Si O O Si O O Si O O O O Si O O Si O O O O Si O Si O O O Si Si O O Si O O O O O O O O O O O O O O O Hf O O O Hf O O O Hf O O Hf O Hf O O O O Hf O O O Hf O O Hf O O Hf Hf Hf O O O Hf O Hf O O O O O Hf Hf Hf Hf O O O Hf Hf O O Hf O O O Hf Hf Hf O Hf O O O O O O O Gd P O Gd P O Gd Gd O O O P O O O P O O O O", "tags": "001111000001101110010001101001100011101001111100110101001111100011011110122121111112121212212111211222211221211221212212121221111222122211212221111111111111111111111111", "positions_angstrom": [[3.377, 3.662, 5.952], [4.443, 4.417, 6.936], [6.956, 6.327, 9.152], [0.922, 3.598, 16.347], [7.906, 6.781, 12.473], [2.067, 7.607, 11.771], [4.053, 10.207, 8.4], [3.452, 9.07, 7.397], [10.32, 10.194, 5.765], [0.429, 7.787, 7.048], [9.6, 4.135, 7.263], [1.123, 1.209, 11.433], [5.009, 0.189, 9.539], [0.727, 4.237, 5.308], [4.078, 1.976, 11.883], [2.459, 1.911, 11.965], [0.845, 8.49, 11.24], [1.226, 7.245, 8.397], [0.24, 4.218, 8.382], [10.3, 5.819, 13.077], [5.361, 7.169, 6.88], [0.87, 9.965, 8.22], [9.397, 2.346, 5.274], [8.321, 7.958, 11.449], [0.924, 1.398, 9.825], [4.699, 8.564, 6.493], [8.124, 1.836, 10.811], [9.644, 3.925, 5.676], [10.428, 0.563, 8.895], [1.15, 10.077, 11.564], [9.171, 10.336, 9.569], [4.219, 6.012, 6.813], [7.773, 5.666, 7.907], [6.551, 6.678, 5.888], [1.143, 5.528, 13.965], [4.563, 3.243, 10.967], [10.009, 3.706, 9.79], [0.819, 9.331, 6.72], [4.91, 8.867, 18.087], [2.749, 7.837, 8.235], [1.814, 3.294, 6.154], [7.96, 7.244, 10.016], [0.851, 4.21, 14.839], [3.072, 7.689, 16.81], [8.146, 5.199, 14.501], [3.098, 6.344, 11.964], [6.019, 4.172, 6.543], [0.948, 5.666, 8.493], [7.887, 0.268, 10.439], [6.562, 0.244, 9.392], [9.992, 1.498, 7.642], [9.85, 8.285, 11.801], [1.41, 1.772, 5.744], [4.54, 4.531, 9.981], [2.364, 9.515, 6.269], [7.235, 5.285, 6.398], [4.384, 6.887, 12.715], [2.304, 5.226, 12.841], [0.65, 7.948, 9.72], [9.3, 3.007, 11.144], [8.739, 5.472, 13.017], [4.112, 3.984, 8.46], [5.928, 7.349, 8.408], [10.37, 1.303, 6.06], [6.048, 5.194, 9.896], [10.381, 2.112, 11.984], [1.483, 3.366, 7.752], [7.604, 9.484, 11.416], [4.334, 0.674, 10.821], [8.592, 4.172, 12.016], [3.484, 5.635, 10.513], [8.346, 4.826, 5.281], [11.479, 4.458, 19.519], [4.485, 5.067, 22.592], [11.484, -0.184, 22.589], [8.076, 9.288, 18.772], [7.983, 7.594, 22.402], [7.957, 3.89, 18.696], [6.185, 2.946, 15.607], [4.524, 7.683, 20.252], [6.238, 6.425, 20.734], [2.688, 1.259, 20.797], [1.045, 1.942, 16.098], [11.485, 3.593, 23.978], [2.861, 8.962, 20.143], [9.733, 2.3, 24.349], [9.746, 1.218, 20.78], [2.734, 0.93, 22.871], [6.468, 0.606, 16.918], [6.233, 7.552, 24.357], [4.485, 3.592, 23.974], [6.124, 8.924, 20.311], [6.236, 0.929, 22.872], [2.648, 6.477, 20.65], [4.524, 6.227, 18.812], [9.789, 8.972, 20.556], [4.483, 2.341, 22.388], [9.718, -0.006, 19.138], [6.3, 1.156, 20.734], [2.738, 4.74, 24.408], [4.484, -0.186, 22.586], [9.734, 6.185, 22.889], [2.733, 2.299, 24.342], [7.998, 1.319, 18.86], [2.637, 5.263, 18.772], [9.734, 9.996, 24.405], [11.485, 5.069, 22.596], [7.989, 7.893, 20.296], [11.483, 8.849, 23.984], [2.545, 0.115, 19.033], [6.089, 3.724, 20.319], [6.234, 2.298, 24.344], [11.477, 2.345, 22.39], [9.661, 5.081, 19.006], [6.235, 4.738, 24.407], [11.447, 7.794, 20.189], [11.475, 7.596, 22.403], [9.732, 7.553, 24.364], [3.147, 3.663, 19.881], [7.983, 2.342, 22.389], [9.579, 3.695, 20.545], [9.734, 0.932, 22.874], [7.879, 2.631, 20.35], [6.236, 6.181, 22.885], [7.986, 3.592, 23.977], [9.831, 6.448, 20.703], [11.362, 9.295, 18.588], [4.652, 9.091, 15.542], [6.363, -0.039, 18.818], [4.484, 8.848, 23.981], [7.986, 5.068, 22.594], [2.735, 9.995, 24.402], [0.96, 2.69, 20.384], [6.233, 9.994, 24.403], [2.732, 7.553, 24.356], [9.736, 4.74, 24.409], [6.364, 5.233, 18.896], [4.545, 2.381, 20.328], [7.984, 8.847, 23.983], [5.21, 3.845, 17.767], [2.734, 6.182, 22.886], [7.985, -0.186, 22.589], [4.482, 7.592, 22.4], [8.043, 6.457, 18.923], [9.111, 6.933, 16.064], [4.828, 1.628, 13.197], [4.537, 4.869, 15.564], [7.216, 5.344, 16.777], [4.521, 6.868, 14.861], [7.79, 6.231, 15.69], [9.337, 1.596, 15.002], [8.043, 2.415, 16.817], [3.931, 8.946, 16.899], [1.589, 6.802, 14.832], [0.63, 7.979, 16.454], [5.016, 0.884, 15.297], [2.151, 4.302, 17.122], [3.07, 10.208, 17.039], [0.98, 1.376, 18.9], [4.923, 3.584, 16.266], [9.662, 0.611, 17.146], [3.856, 2.501, 16.119], [10.997, 10.06, 15.336], [10.405, 0.874, 15.809], [10.044, 3.894, 17.182], [4.45, 0.932, 18.943], [6.716, 7.168, 15.162], [0.843, 6.654, 18.442]]}, "run_times": ["melt and quench of 2 cells with the learned potential PET-MAD, 64 runs (168 atoms): 2,026 to 5,715 s each on 4 vCPUs (AMD EPYC, Intel Xeon).", "r²SCAN relaxation in VASP, 127 runs (168 atoms): 1,042 to 12,945 s each on 16 vCPUs (AMD EPYC, Intel Xeon).", "HSE06 single point in VASP, 4 runs (168 atoms): 2,112 to 3,821 s each on 16 vCPUs (AMD EPYC)."]}